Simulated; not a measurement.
{"formula": "Li3Ce3PuSe8", "space_group": "R-3m", "property": "magnetic ground state among collinear orders", "method": {"name": "r²SCAN+rVV10", "program": "dft", "known_error": "On compounds of Ce, Yb and the actinides in our tests, it told rightly whether a magnet has a net moment or is an antiferromagnet in 29 of 41, and gave moments to 30 of 43 that have no magnetic order."}, "notes": ["The moments are spins alone, and a site's is that within a sphere whose radius is about 0.4 of its atom's shortest bond.", "A label such as Se2 counts that element's sites, in the structure's order.", "The values with spin–orbit coupling rest on a further run, with no atom moved and the spins started along c. All the others leave it out. A small change in Ce's spin doesn't show that the coupling matters little.", "The polarisation is averaged over about 0.1 eV.", "r²SCAN leaves the 4f electron of trivalent Ce at the Fermi level, which can make an insulator a metal. A partly filled 4f shell has several states in r²SCAN, and a calculation can end in one that is up to 0.1 eV per atom above the lowest.", "A partly filled 5f shell has several states in r²SCAN, and a calculation can end in one that is up to 0.1 eV per atom above the lowest, with another gap and another ranking of the magnetic orders.", "The moments on plutonium are the spins alone, without the orbital moment, which opposes the spin and is usually as large or larger. The real moments on plutonium, and their order, may be quite different, or they may vanish. With five 5f electrons plutonium's real moment is about 1 μB at most, and with six it is zero, so a larger spin here doesn't mean a larger real moment.", "r²SCAN+rVV10 can give a metal moments that are too large, or that the real one lacks, and can choose the wrong order.", "The moment on Ce is the spin alone, without the orbital moment, which opposes the spin and is usually larger."], "caution": "Some of these results are doubtful; see the notes after them.", "values": {"magnetic_order": "ferromagnetic", "kind_of_order_is_decided_in_this_method": false, "net_moment_μB_per_formula_unit": 7.0, "magnetisation_T": 0.21, "site_moments_μB": {"Ce": 0.85, "Pu": 4.5, "Se2": -0.06}, "spin_polarisation_at_fermi_level_percent": 100, "whole_band_gap_of_the_insulating_spin_eV": 2.32, "with_spin_orbit": {"sizes_of_spin_moments_μB": {"Ce": 0.86, "Pu": 4.26}, "net_spin_moment_μB_per_formula_unit": 6.83}, "without_it_on_the_same_k_points": {"sizes_of_spin_moments_μB": {"Ce": 0.86, "Pu": 4.49}, "net_spin_moment_μB_per_formula_unit": 7.0}, "list_of_orders_from_another_structure_or_filling": [{"order": "spins opposed in none of the Ce–Ce pairs at 4.22 Å, all at 6.80 Å and all of the Ce–Pu pairs at 4.22 Å", "energy_meV_per_magnetic_atom": -4.0}, {"order": "parallel spins", "energy_meV_per_magnetic_atom": 0}, {"order": "spins opposed in none of the Ce–Ce pairs at 4.22 Å, all at 6.80 Å and none of the Ce–Pu pairs at 4.22 Å", "energy_meV_per_magnetic_atom": 7.6}]}, "structure": {"cell": {"a": 8.434, "c": 19.041}, "sites": [["Li", "9d", 0.5, 0, 0.5], ["Ce", "9e", 0.5, 0, 0], ["Pu", "3a", 0, 0, 0], ["Se", "6c", 0, 0, 0.2466], ["Se", "18h", 0.1629, 0.8371, 0.084]], "relaxed_in": "r²SCAN+rVV10", "starting_structure": "a calculated one from the Alexandria database"}, "ground_state": {"method": "r²SCAN+rVV10", "program": "dft", "energy_above_hull_meV_per_atom": 43}, "notes_on_the_results": {"notes": ["Opposed spins lay about as low or lower in the rougher runs, and that order may not have been relaxed in the structure by which parallel spins then gained, so the kind of order isn't decided.", "By their coarse meshes of k-points, the list's energies can be several meV off.", "The runs in the list of orders had another structure, spin state or filling of the orbitals than the ground state, so their energies don't measure the coupling of its spins.", "This is the lowest state found from 12 collinear starts. The list's distances and energies, per Ce or Pu atom, are from rougher runs with fewer k-points, on one structure close to the final one. With the two compared states relaxed and with the full k-points, the best other state lies 18.4 meV per Ce or Pu atom higher. The list leaves out further states, from +17.5 up.", "Parallel spins gain 28 meV per Ce or Pu atom on leaving the crystal's symmetry, under which the electrons share a degenerate level's orbitals equally. That comes from filling some of those orbitals rather than others, together with the distortion, and mostly from the filling if the atoms hardly move.", "Spin–orbit coupling, which the search of orders leaves out, splits an f shell's levels by itself, so the real crystal may gain nothing by distorting.", "It is a half-metal, with its gap in the minority spin. r²SCAN puts the filled 5f levels of plutonium too high and the empty ones too low, which can close a gap, and then makes its magnetic order and spin polarisation unreliable."]}}